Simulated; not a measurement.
{"material": "amorphous Al₄₀Si₃₀Y₃₀ oxide", "nominal_atomic_percent": {"Al": 15.09, "O": 62.26, "Si": 11.32, "Y": 11.32}, "how_its_cells_were_made": "The learned potential PET-MAD-S 1.6 cooled 6 melts of about 98 atoms (starting temperature 3700 to 4100 K) at 82 to 91 K/ps, with its pressure corrected to DFT's, to 45% of their starting temperature, and then to 300 K in a few ps. VASP, in r²SCAN+rVV10 without spin, then relaxed each glass's atoms and volume at 0 K. Springs kept the hot anions from pairing. So fast a quench leaves more disorder than a real glass has, and the composition may really crystallise or unmix.", "cell": "Number 3 of 6. One cell's values scatter about the glass's.", "atoms_in_the_cell": {"Al": 15, "O": 61, "Si": 11, "Y": 11}, "structure": {"method": "A learned potential's quench, last relaxed in r²SCAN+rVV10 by our DFT code.", "cubic_cell_side_angstrom": 10.671, "positions_angstrom": {"Al": [[2.11, 1.2, 1.67], [3.68, 7.73, 9.24], [0.32, 3.95, 4.6], [10.44, 0.49, 0.03], [6.75, 3.67, 4.08], [6.7, 5.4, 1.37], [4.88, 9.65, 4.73], [0.46, 6.35, 5.63], [5.79, 3.55, 7.0], [4.16, 1.65, 9.85], [8.5, 4.57, 6.61], [8.08, 7.46, 5.45], [1.66, 8.3, 7.36], [1.09, 5.89, 8.73], [2.35, 8.58, 4.29]], "O": [[5.36, 10.1, 6.42], [2.6, 7.9, 2.7], [5.45, 8.36, 9.38], [3.39, 8.16, 0.28], [1.53, 5.48, 7.02], [4.95, 0.63, 8.58], [5.43, 6.6, 2.27], [2.46, 1.26, 8.95], [8.79, 9.41, 3.22], [4.12, 4.05, 6.65], [3.62, 1.38, 0.82], [1.27, 5.36, 4.13], [1.9, 7.52, 5.61], [4.48, 5.41, 4.44], [3.19, 10.05, 4.62], [10.17, 3.19, 3.21], [9.02, 3.26, 7.61], [1.51, 10.05, 7.1], [9.7, 7.39, 4.64], [1.83, 10.13, 1.49], [7.75, 8.96, 6.24], [10.58, 7.71, 2.18], [1.64, 7.53, 9.03], [8.6, 8.23, 8.93], [5.91, 2.12, 10.61], [3.48, 8.14, 7.52], [0.52, 10.21, 9.48], [8.71, 1.22, 2.21], [4.55, 7.9, 4.61], [8.3, 0.65, 7.68], [1.8, 4.5, 9.47], [0.25, 1.53, 7.69], [10.52, 5.4, 0.88], [10.57, 7.62, 7.03], [6.49, 3.85, 8.53], [3.92, 3.32, 9.35], [8.28, 6.37, 6.96], [7.31, 4.58, 2.77], [9.43, 1.75, 9.83], [6.13, 10.59, 3.95], [0.58, 1.73, 0.96], [2.38, 1.8, 3.29], [9.99, 6.05, 8.97], [9.91, 4.9, 5.6], [7.74, 4.09, 0.21], [1.42, 2.97, 5.51], [9.48, 9.86, 0.74], [3.0, 4.92, 0.98], [7.53, 6.89, 0.81], [6.84, 6.8, 4.51], [7.92, 2.37, 4.38], [0.71, 9.35, 4.12], [3.87, 5.96, 9.07], [6.96, 10.14, 1.27], [5.41, 4.76, 0.18], [5.94, 1.87, 6.48], [9.9, 0.91, 4.67], [5.34, 2.74, 3.58], [4.43, 9.67, 2.04], [3.38, 1.46, 6.37], [6.92, 4.28, 5.82]], "Si": [[4.75, 0.85, 6.99], [1.26, 0.36, 8.36], [9.32, 7.17, 7.98], [3.0, 9.05, 1.57], [10.15, 8.5, 3.5], [3.52, 4.73, 10.13], [5.37, 6.65, 3.88], [9.32, 1.8, 8.19], [6.37, 3.61, 10.13], [8.43, 10.29, 1.87], [9.26, 1.92, 3.62]], "Y": [[5.78, 8.28, 0.84], [1.48, 0.71, 5.11], [3.5, 3.34, 4.45], [7.61, 0.39, 5.5], [6.84, 9.51, 8.23], [3.68, 6.26, 6.47], [2.24, 3.2, 7.68], [9.51, 7.32, 0.28], [9.73, 3.47, 0.82], [5.44, 1.06, 2.08], [1.56, 6.03, 2.04]]}}, "density": {"method": "The volume that VASP's r²SCAN+rVV10 gave after the learned potential's quench.", "known_error": "It was 4% from the measured density (root mean square) in 45 oxide glasses and dense films.", "g_per_cm3": 3.64}, "thermal_conductivity": {"method": "Calculated by the harmonic theory of Allen and Feldman, in r²SCAN+rVV10 without spin, by our plane-wave PAW DFT code. That relaxed the cell's atoms again at its volume, to 0.003 eV/Å, and found its force constants by perturbation theory, at 500 eV and Γ. They were interpolated to 4×4×4 wavevectors, with the long-ranged forces of the Born charges. A mode's diffusivity sums its couplings to the others by the heat flux, and we gave that sum's delta function a Gaussian's standard deviation of 1.4 meV, which is four spacings of the lower half of the modes. The modes have Bose–Einstein statistics, and the structure is frozen at every temperature. Anharmonicity, the long free paths of sound waves, any electrons' heat and a film's interfaces are left out.", "known_error": "It usually reads low, and it failed its check on films. For about 55 bulk oxide glasses at room temperature, it gave a median 0.8 of the measured value, and 0.65 to 1.1 for eight in ten. About a quarter of those were measured as diffusivities, which we multiplied by our own heat capacities. For 19 oxide and nitride films the median was 0.8 too, but that range was 0.5 to 1.6, and it predicted the changes between one laboratory's films no better than assuming none. In–Zn and In–Ga–Zn oxides read 0.45 to 0.75, and no oxide of Hf or Zr could be checked. Other temperatures are nearly unchecked, and the cold values can be much lower still, as Si₃N₄'s was at 100 K.", "at_300_k_w_per_m_k": 0.912, "along_x_y_and_z_at_300_k_w_per_m_k": [0.837, 0.944, 0.954], "by_temperature_w_per_m_k": {"100 K": 0.432, "150 K": 0.616, "200 K": 0.748, "250 K": 0.843, "300 K": 0.912, "400 K": 1.0, "500 K": 1.06, "600 K": 1.09}}, "dielectric_response": {"method": "Perturbation theory in r²SCAN+rVV10 by our DFT code, on a shifted 2×2×2 mesh, with the ions' part from the harmonic modes at Γ. One soft mode can dominate that part in a cell.", "known_error": "These weren't themselves checked against measurements. In 356 oxide cells both constants were a median 2% above those of a method in VASP, whose static constant erred by about 25% against measured oxides. That one was 1.6 to 1.8 times too high for five of nine films with much La or Zr, and only 0.4 to 0.6 of the four highest measured constants, those of Nb₂O₅, SrTa₂O₆, LaLuO₃ and a bismuth borate.", "electronic_dielectric_constant": 2.98, "static_dielectric_constant": 10.1, "mean_born_charges_e": {"Al": 2.78, "O": -1.91, "Si": 3.2, "Y": 3.63}}, "run_times": ["r²SCAN+rVV10 relaxation, perturbation theory with a field and Allen–Feldman sums in our DFT code (98 atoms): 347 s on 16 vCPUs (AMD EPYC)."]}